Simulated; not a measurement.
{"formula": "LiCrSi2O6", "space_group": "P2_1/c", "property": "surface energy and band edges", "of": {"face": "(0 1 0)", "termination": "half a plane of Li2O4, with CrSi2O2 at 1.41 Å, O at 1.89 Å, O at 2.00 Å, O at 2.35 Å, O at 2.46 Å, CrSi2O2 at 2.93 Å and Li2O4 at 4.32 Å beneath it as cut"}, "method": {"name": "r²SCAN+U (U = 1 eV on Cr) on a slab, with HSE06 for the band edges that are marked so", "program": "dft", "known_error": "Magnets with a gap are untested, and on ten faces of other crystals ionisation energies were on average 0.8 eV too low in r²SCAN and 0.4 eV off in HSE06, and up to 1.7 and 1.1 too low. No slab in those tests had a U."}, "notes": ["The slab was started in the crystal's magnetic order, and no other was tried at the face.", "The band edges are the crystal's own, and leave out the face's states in the gap.", "The moments are sizes, for each element's outermost atoms, however deep those lie. Each is within a sphere whose radius is about 0.4 of its atom's shortest bond, so a change in that bond at the face changes the value by that alone.", "The cut leaves half of one plane on each side, and a face that ends in a whole plane can have very different values.", "The cut breaks 8.5 Cr–O (1.92 to 1.94 Å) and 8.5 Li–O (2.04 to 2.05 Å) bonds per nm², for the two new faces together.", "With a U, the d or f electrons at a face may have several states, and no other was sought.", "The slab is bare and stoichiometric. A learned potential (PET-OMat) chose its cut and starting positions, from which r²SCAN+U relaxed it, with its middle held. A reconstruction may have been missed.", "The remaining notes are on the crystal's structure and ground state.", "In our tests on oxides, the gap in r²SCAN with a U missed measured ones by 0.5 eV on average, and was about as often too wide as too narrow.", "r²SCAN+U can choose the wrong magnetic order, or give one to a crystal that really has none."], "structure": {"cell": {"a": 9.194, "b": 8.604, "c": 5.235, "beta": 102.49}, "sites": [["Li", "4e", 0.2497, 0.008, 0.0176], ["Cr", "4e", 0.2502, 0.6574, 0.0193], ["Si", "4e", 0.05, 0.159, 0.2723], ["Si", "4e", 0.4484, 0.1598, 0.6954], ["O", "4e", 0.1099, 0.2298, 0.0246], ["O", "4e", 0.1177, 0.5119, 0.8083], ["O", "4e", 0.133, 0.6663, 0.2991], ["O", "4e", 0.368, 0.6651, 0.7376], ["O", "4e", 0.3741, 0.5039, 0.2342], ["O", "4e", 0.394, 0.217, 0.3931]], "relaxed_in": "r²SCAN+U (U = 1 eV on Cr)", "starting_structure": "a calculated one from the Materials Project", "slab": {"atoms": 120, "thickness_A": 25.8, "surface_cell": {"a": 5.23, "b": 9.19, "gamma": 77.5}}}, "values": {"surface_energy_J_per_m2": 1.7, "ionisation_energy_eV": 7.79, "electron_affinity_eV": 4.08, "ionisation_energy_hse06_eV": 8.83, "electron_affinity_hse06_eV": 3.52, "gap_at_face_eV": 1.36, "filled_surface_states_above_valence_top_eV": 0.68, "empty_surface_states_below_conduction_bottom_eV": 1.67, "tensile_surface_stress_averaged_over_directions_N_per_m": 1.3, "outer_atoms_move_out_from_slab_middle_A": {"Li": 0.46, "O": 0.02}, "moment_within_spheres_of_topmost_atoms_μB": {"Cr": 2.34}, "their_moment_within_spheres_in_the_crystal_μB": {"Cr": 2.39}}, "ground_state": {"method": "r²SCAN+U", "program": "dft", "energy_above_hull_meV_per_atom": 0, "magnetic_order": "antiferromagnetic"}, "run_times": {"this_property": ["The learned potential PET-OMat, first guess at the structure, which DFT may not use (40 atoms): 16 s on 4 vCPUs (AMD EPYC).", "The learned potential PET-OMat, screening and relaxations of candidate slabs, 4 runs: from 3.3 min (at most 96 atoms, 1 face) to 31 min (at most 200 atoms, 12 faces) on 16 vCPUs (AMD EPYC), summing to 46 min.", "r²SCAN+U relaxation in a fixed cell, 6 runs (8 k-points, spin-polarised, cell with vacuum): from 2.1 min (80 atoms, 6 steps) to 6.5 min (120 atoms, 9 steps) on 16 vCPUs (Intel Xeon), summing to 22 min.", "r²SCAN+U single point, 14 runs (spin-polarised): from 21 s (40 atoms, 32 k-points) to 12 min (120 atoms, 12 k-points, cell with vacuum) on 16 vCPUs, summing to 36 min.", "r²SCAN+U single point with band energies, 5 runs (spin-polarised): from 16 s (40 atoms, 20 k-points, bands at 1 k-point) to 10 min (120 atoms, 12 k-points, bands at 22 k-points, cell with vacuum) on 16 vCPUs (Intel Xeon), summing to 28 min.", "HSE06 single point with band energies (40 atoms, 16 k-points, bands at 4 k-points, spin-polarised): 2.0 min on 16 vCPUs (Intel Xeon).", "HSE06 single point, 3 runs (80 atoms, spin-polarised, cell with vacuum): from 3.5 min to 7.3 min (both of those: 6 k-points) on 16 vCPUs, summing to 17 min.", "Together these used 40 vCPU-hours.", "These runs were for 4 cuts of its faces together."]}}